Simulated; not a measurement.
{"formula": "Ag5Zn7", "space_group": "C2/m", "property": "relaxed structure and formation energy", "method": {"name": "r²SCAN", "program": "dft", "known_error": "On alloys and other crystals with few anions or none in our tests, it missed measured formation enthalpies by 0.05 eV per atom and volumes by 1.5% on average. Its competing phases and elements may have used any of our builds. Put on one zero, their energies agreed within 0.13 meV per atom in nine of ten, but about one magnetic run in fifty ended in another state."}, "notes": ["A learned potential took the relaxation's first steps, and DFT finished it. No distortion of lower symmetry was looked for, except any that an order of spins or orbitals brings, so the crystal may be unstable against one.", "The hull is built from a list of measured and predicted phases of these elements, in the same method. Most of those were relaxed by a learned potential and then loosely by DFT, which in a few left the potential's cell as it was.", "In our tests the cohesive energies of 22 transition metals missed by 0.4 eV per atom on average, and a compound carries its elements' errors in proportion.", "The states at the Fermi level are averaged over about 0.1 eV.", "A label such as Ag1 counts that element's sites, in the structure's order.", "The formation energy is relative to fcc Ag and hcp Zn.", "Our list of phases has no other structure of this formula, so none was compared."], "values": {"formation_energy_eV_per_atom": -0.021, "energy_above_hull_meV_per_atom": 29, "cohesive_energy_eV_per_atom": 2.08, "band_gap_eV": 0.0, "states_at_fermi_level_per_eV_per_atom": 0.27, "unenhanced_sommerfeld_coefficient_mJ_per_K2_per_mol_of_atoms": 0.64, "density_g_per_cm3": 8.96, "volume_Å3_per_atom": 15.4, "magnetic_order": "none", "dimensions_of_bonding": 3, "is_polar": false, "nearest_neighbours_Å": {"Ag–Zn": 2.69, "Zn–Zn": 2.72}, "neighbours": {"Ag1": "10 Zn (8 at 2.77 and 2 at 2.79 Å) and 2 Ag at 2.88 Å [cuboctahedron]", "Ag2": "6 Zn at 2.69 to 2.86 Å and 6 Ag (2 at 2.87, 2 at 2.88 and 2 at 2.89 Å) [cuboctahedron]", "Ag3": "8 Zn at 2.72 to 2.82 Å and 4 Ag (2 at 2.88 and 2 at 2.89 Å) [anticuboctahedron]", "Zn1": "6 Ag (4 at 2.74 and 2 at 2.82 Å) and 6 Zn (4 at 2.79 and 2 at 2.88 Å) [cuboctahedron]", "Zn2": "4 Ag (1 at 2.69, 2 at 2.77 and 1 at 2.79 Å) and 8 Zn at 2.72 to 2.88 Å [anticuboctahedron]", "Zn3": "7 Zn at 2.72 to 2.88 Å and 5 Ag (1 at 2.72, 2 at 2.74 and 2 at 2.77 Å) [cuboctahedron]", "Zn4": "7 Ag (2 at 2.73, 4 at 2.77 and 1 at 2.86 Å) and 5 Zn (2 at 2.80, 1 at 2.82 and 2 at 2.88 Å) [anticuboctahedron]"}, "lowest_mixture_of_other_formulas": [{"formula": "Ag6Zn7", "space_group": "R-3m", "share_of_atoms": 0.65, "formation_energy_eV_per_atom": -0.052, "structure_is_from": "Alexandria"}, {"formula": "AgZn2", "space_group": "Fd-3m", "share_of_atoms": 0.35, "formation_energy_eV_per_atom": -0.048, "structure_is_by_analogy": true}], "energy_above_that_mixture_meV_per_atom": 29}, "structure": {"cell": {"a": 14.259, "b": 2.879, "c": 10.226, "beta": 118.32}, "sites": [["Ag", "2a", 0, 0, 0], ["Ag", "4i", 0.1599, 0, 0.4909], ["Ag", "4i", 0.2992, 0, 0.2425], ["Zn", "2d", 0, 0.5, 0.5], ["Zn", "4i", 0.033, 0, 0.7519], ["Zn", "4i", 0.3352, 0, 0.004], ["Zn", "4i", 0.3642, 0, 0.7499]], "relaxed_in": "r²SCAN", "before_relaxation": {"source": "a calculated one from the Alexandria database", "space_group": "C2/m", "cell": {"a": 14.655, "b": 2.886, "c": 10.396, "beta": 118.56}, "sites": [["Ag", "2a", 0, 0, 0], ["Ag", "4i", 0.1599, 0, 0.4912], ["Ag", "4i", 0.3037, 0, 0.2432], ["Zn", "2d", 0, 0.5, 0.5], ["Zn", "4i", 0.0299, 0, 0.7524], ["Zn", "4i", 0.3348, 0, 0.0018], ["Zn", "4i", 0.3588, 0, 0.7477]]}}, "notes_on_the_results": {"notes": ["The relaxed crystal is itself among the listed phases, one from Alexandria.", "No lower state came from starting with parallel spins."]}, "run_times": {"relaxation_and_ground_state": ["The learned potential PET-MAD, first guess at the structure, which DFT may not use (12 atoms): 17 s on 4 vCPUs (AMD EPYC).", "r²SCAN single point, 2 runs (12 atoms): 15 s (225 k-points, light settings) and 20 s (54 k-points, spin-polarised) on 4 vCPUs (AMD EPYC).", "r²SCAN single point, 3 runs (12 atoms): from 9 s (225 k-points, spin-polarised, light settings) to 13 s (480 k-points) on 16 vCPUs (AMD EPYC), summing to 33 s.", "r²SCAN relaxation, 2 runs (12 atoms): 15 s (216 k-points, 5 steps) and 19 s (480 k-points, 4 steps) on 16 vCPUs (AMD EPYC).", "r²SCAN single point with band energies (12 atoms, 240 k-points, bands at 314 k-points): 19 s on 16 vCPUs (AMD EPYC).", "Together these used 26 vCPU-minutes."]}}